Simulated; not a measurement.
{"fragment": "SiH3SiH2SiH2", "formula": "Si3H7", "face": "NiSi₂(111)", "about": "Part of a network of reactions for the thermal atomic layer deposition of NiSi2 on itself. The slab was cut from the crystal at rev-vdW-DF2's lattice (a = 5.437 Å), and is 10.9 Å thick, with its lowest 50% of atoms held and Si outermost. In rev-vdW-DF2 it had the lowest surface energy of 18 endings of 9 low-index faces that aren't polar, each in its smallest cell, at chemical potentials midway between those of the film's equilibria with its two neighbouring solids. In rev-vdW-DF2's tests of this slab with Cl, CO and an adatom, a finer k-mesh than the energies' moved an energy of adsorption by up to 0.02 eV (2.5%), a wider cell (where the site was the same) by 0.009 eV (1.1%), and more held layers by 0.01 eV (1.2%), where the percentages are of those energies' mean size.", "method": "Plane-wave PAW DFT. rev-vdW-DF2 made the structures and vibrations, from starts that learned potentials proposed, and r²SCAN+rVV10, optB88-vdW and RPBE are single points on those structures. optB88-vdW is close kin to rev-vdW-DF2, so their agreement shows little, and RPBE has no dispersion, so it binds large fragments too weakly. A star marks what is adsorbed. Each fragment is alone in its cell on a clean face, where a film that grows is crowded and rough. Energies are electronic, with no zero-point energy unless they say so. The slab is Ni36Si72, with its lowest 54 atoms held, in a cell of 1.15 nm² by 30 Å, with a dipole correction. Its k-mesh is 2×2 shifted for structures and 3×3 shifted for energies, which are extrapolated from a Gaussian smearing of 0.2 eV. Each energy had a search for lower electronic states. rev-vdW-DF2's also tested for a magnet, and the other methods have spin only where it found one. Free molecules and solids were relaxed in rev-vdW-DF2 too, in cells and meshes of their own, and each method has one cutoff for them and the slab. Atoms count as bonded within 1.22 times the sum of their covalent radii plus 0.1 Å, and hollows of different stacking aren't told apart. Wavenumbers are with the slab held still, so by the reduced mass the stretch of a bond to one of its atoms is too low, by up to about half where that atom is much the lighter.", "search": "The learned potential PET-MAD relaxed 112 starts, which were made by docking it at random sites. It then tried 64 changes to the lowest. Another learned potential relaxed 144 more starts. DFT relaxed 6 of the proposed structures.", "known_errors": ["Against 9 binding energies of H, O and small molecules on Ru, Rh and Ir, derived from measurements, the mean absolute error was 0.33 eV (29% of the mean size) in rev-vdW-DF2, 0.49 (43%) in r²SCAN+rVV10, 0.33 (29%) in optB88-vdW and 0.29 (25%) in RPBE. In rev-vdW-DF2, all of them were too strong. RPBE's error is mostly that of NH₃ and two alkanes, which it binds too weakly or not at all. In rev-vdW-DF2, 7 differences between them of over 0.2 eV (0.61 on average) were 25% off, and 100% had the right sign. So rev-vdW-DF2 missed our pass mark (0.2 eV and 25%, with differences under 50% off and 85% right in sign). Trends between faces are barely tested. No measured case had a halogen, a precursor or a large ligand, or was on Mo or a compound.", "A random 75 early fragments were searched again, about three times as hard and from another seed. In rev-vdW-DF2 that found a state over 0.1 eV lower (3% of a mean formation energy) in 6 of them, by at most 0.8 eV. The larger ones among them had had about 50 to 65 starts on PET-MAD, where later ones have 112."], "first_starts_that_became_something_else_on_PET-MAD": {"SiH3SiHSiH2* + H*": 2, "SiH2SiH2SiH2* + H*": 1}, "formation_energy_eV": {"reaction": "3 SiH4(g) → SiH3SiH2SiH2* + 2.5 H2(g)", "rev-vdW-DF2": -0.8, "r²SCAN+rVV10": -0.85, "optB88-vdW": -0.84, "RPBE": 0.06, "range": "0.91 eV, 143% of their mean size (0.05 eV without RPBE)", "signs": "differ, but only by RPBE's"}, "in_rev-vdW-DF2": {"bonded": "Si to 1 Si", "bonds_to_the_slab_Å": {"Si1–Si(s)": [2.35]}, "own_bonds_Å": {"Si1–H2": 1.5, "Si1–H3": 1.5, "Si1–Si4": 2.36, "Si4–H5": 1.5, "Si4–H6": 1.5, "Si4–Si7": 2.35, "Si7–H8": 1.5, "Si7–H9": 1.5, "Si7–H10": 1.5}, "bader_charge_e": 0.06, "bader_charges_e": {"Si1": 1.33, "Si4": 1.27, "Si7": 1.95}, "work_function_eV": {"clean": 4.74, "with_it": 4.7}, "largest_move_of_a_slab_atom_Å": 0.05, "wavenumbers_cm-1": "36 39 59 68 93 120 134 262 353 363 389 443 479 487 592 611 651 706 841 867 894 900 913 2094 2105 2112 2118 2130 2139 2147", "poses_and_their_eV_above_it_on_the_structures_mesh": [["Si to 1 Si", 0.0], ["Si to 1 Ni and 2 Si", 0.44]], "structure_Å": "Si1 0.00 0.00 2.33; H2 -0.16 1.47 2.60; H3 -1.20 -0.71 2.88; Si4 1.99 -0.80 3.30; H5 1.68 -1.32 4.67; H6 2.48 -1.97 2.49; Si7 3.66 0.85 3.51; H8 3.49 1.52 4.84; H9 5.02 0.25 3.43; H10 3.54 1.91 2.45; Si(s) 0.02 -0.25 0.00"}, "doubts": ["Some of these results are doubtful; see the notes after them."], "notes_on_the_results": {"doubts": ["In DFT 1 of its 6 starts didn't stay whole, and the lowest of those became SiH2SiH2* + SiH3*, so this minimum may be a high and short-lived one, whose energy is no guide to how strongly the face binds it."]}, "run_times": ["a search for a fragment's poses with the learned potential PET-MAD (118 atoms): 439 s on 16 vCPUs (AMD EPYC).", "relaxations with a learned potential, and not DFT (118 atoms): 27 s on one shared H100.", "rev-vdW-DF2 relaxation of a slab, 7 runs (108 to 118 atoms): 33 to 256 s each on 16 vCPUs (AMD EPYC).", "rev-vdW-DF2 single point on a slab, with a search for lower electronic states, 3 runs (108 to 118 atoms): 26 to 335 s each on 16 vCPUs (AMD EPYC).", "r²SCAN+rVV10 single point on a slab, with a search for lower electronic states, 2 runs (108 to 118 atoms): 154 to 210 s each on 16 vCPUs (AMD EPYC).", "optB88-vdW single point on a slab, with a search for lower electronic states, 2 runs (108 to 118 atoms): 47 to 54 s each on 16 vCPUs (AMD EPYC).", "RPBE single point on a slab, with a search for lower electronic states, 2 runs (108 to 118 atoms): 34 to 66 s each on 16 vCPUs (AMD EPYC).", "rev-vdW-DF2 force constants of an adsorbate by finite differences in the DFT code, 2 runs (118 atoms): 419 to 427 s each on 16 vCPUs (AMD EPYC)."]}